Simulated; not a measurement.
{"formula": "Au", "space_group": "P6_3/mmc", "property": "surface energy and work function", "of": {"face": "(1 0 -1 0)", "termination": "Au, with Au at 0.83 Å beneath it as cut"}, "method": {"name": "r²SCAN on a slab", "program": "dft", "known_error": "In our r²SCAN tests, work functions were 0.2 eV too low on average and up to 0.7 (37 faces of 16 crystals), and five elements' mean surface energies within 21% of measurement; compounds' are untested."}, "notes": ["The surface stress is rough: in our test on one face of a metal, it went from 0.8 to 1.9 N/m with the mesh and the thickness.", "The cut breaks 42.7 Au–Au (2.89 to 2.95 Å) bonds per nm², for the two new faces together.", "The slab is bare and stoichiometric. A learned potential (PET-OMat) chose its cut and starting positions, from which r²SCAN relaxed it, with its middle held. A reconstruction may have been missed, and no other thickness was tried.", "The values leave out spin–orbit coupling."], "structure": {"cell": {"a": 2.887, "c": 4.868}, "sites": [["Au", "2c", "1/3", "2/3", 0.25]], "relaxed_in": "r²SCAN", "starting_structure": "a calculated one from the Open Quantum Materials Database", "slab": {"atoms": 12, "thickness_A": 15.0, "surface_cell": {"a": 2.89, "b": 4.87, "gamma": 90.0}}}, "values": {"surface_energy_J_per_m2": 0.89, "work_function_eV": 5.17, "tensile_surface_stress_averaged_over_directions_N_per_m": 2.6, "outer_atoms_move_out_from_slab_middle_A": {"Au": -0.15}}, "measured": ["Measured on Au (fcc, Fm-3m): mean surface energy 1.4 J/m².", "Measured on Au (Fm-3m): mean surface energy 1.4 J/m² (solid-vapor).", "Measured on Au (phase not stated): work function 5.2 eV (high vacuum, free of Hg or oil contamination).", "Measured on Au (phase not stated): work function 5.1 eV (clean surface in vacuum).", "Measured on Au (fcc (A1), Fm-3m): work function 4.9 eV."], "ground_state": {"method": "r²SCAN", "program": "dft", "energy_above_hull_meV_per_atom": 4, "magnetic_order": "none"}, "notes_on_the_results": {"notes": ["The remaining notes are on the crystal's structure and ground state.", "r²SCAN puts another form of this element lower, and its energy above the hull is measured from that."]}, "run_times": {"this_property": ["The learned potential PET-OMat, first guess at the structure, which DFT may not use (2 atoms): 7 s on 4 vCPUs (Intel Xeon).", "The learned potential PET-OMat, screening and relaxations of candidate slabs, 3 runs (at most 112 atoms): from 25 s (1 face) to 80 s (12 faces) on 16 vCPUs (Intel Xeon), summing to 2.3 min.", "r²SCAN relaxation in a fixed cell (6 atoms, 169 k-points, cell with vacuum, 4 steps): 10 s on 4 vCPUs (Intel Xeon).", "r²SCAN relaxation in a fixed cell, 2 runs (cell with vacuum): 14 s (12 atoms, 104 k-points, 3 steps) and 35 s (14 atoms, 91 k-points, 4 steps) on 16 vCPUs (Intel Xeon).", "r²SCAN single point, 4 runs: from 8 s (2 atoms, 5,054 k-points) to 54 s (2 atoms, 5,700 k-points) on 4 vCPUs (Intel Xeon), summing to 1.8 min.", "r²SCAN single point, 2 runs (cell with vacuum): 16 s (12 atoms, 228 k-points) and 47 s (14 atoms, 190 k-points) on 16 vCPUs (Intel Xeon).", "Together these used 74 vCPU-minutes.", "These runs were for 3 cuts of its faces together."]}}